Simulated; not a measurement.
{"formula": "HfRu4Ga3", "space_group": "Pmmm", "property": "orbital make-up of the electronic states", "method": {"name": "r²SCAN, with Löwdin's projections of the states", "program": "our DFT code", "known_error": "In our tests on 61 crystals, our DFT code and VASP agreed within 0.05 eV on a centre and 1 point on a share nine times in ten, but another choice of orbitals often changes a share by 10 to 60% of itself, and typically moves a centre by 0.1 eV, or by 0.3 for an early metal's d and 0.7 for a metal's p."}, "notes": ["Our DFT code projects the states on free atoms' orbitals, made orthogonal by Löwdin's method, and our own script averages over energy, so counts and shares are approximate.", "A shell's centre is the mean energy of the middle 80% of its filled states, over all its element's atoms, and its marks are the means around their 10% and 90% points. Its count includes its share of the bonds, so a formally empty shell has one too.", "Energies are from the Fermi level, and states are counted down to −12 eV, or −17 for Hf 5d, Ga 4s and Ga 4p. A shell may have gaps between its marks, so its centre is a mean and needn't be a level. Weight in a distant band can pull a mark far out, and the centre too.", "Densities of states are of both spins, and are converged to about 5%, except beside narrow peaks and in dips. Those at the Fermi level are averaged over about 0.1 eV, so beside a steep edge they take in its tail.", "The rest of the states lies in shells that aren't named, such as most elements' outer s, or in no orbital, as between the atoms. Most metals' empty p shells aren't projected on, so their neighbours' counts and shares take in part of that weight.", "These states are calculated without spin–orbit coupling, which would split Hf 5d."], "values": {"filled_shells": {"Hf 5d": {"electrons_per_atom": 2.8, "centre_eV": -3.05, "lower_mark_eV": -5.6, "upper_mark_eV": -1.3}, "Ru 4d": {"electrons_per_atom": 7.5, "centre_eV": -2.15, "lower_mark_eV": -4.6, "upper_mark_eV": -0.5}, "Ga 4s": {"electrons_per_atom": 1.0, "centre_eV": -7.34, "lower_mark_eV": -9.2, "upper_mark_eV": -4.2}, "Ga 4p": {"electrons_per_atom": 2.1, "centre_eV": -3.69, "lower_mark_eV": -7.3, "upper_mark_eV": -1.2}}, "states_at_the_fermi_level_per_eV_per_atom": 0.73, "mean_states_per_eV_per_atom_in_ranges_from_the_fermi_level": {"−1.5 to 0 eV": 1.08, "−0.3 to 0 eV": 0.93, "0 to 0.3 eV": 0.46, "0 to 1.5 eV": 0.27}, "shares_at_the_fermi_level_percent": {"Ru 4d": 84, "Ga 4p": 8, "Hf 5d": 3, "Ga 4s": 1, "the rest": 4}, "states_at_the_fermi_level_per_eV_per_atom_of_its_element": {"Hf 5d": 0.16, "Ru 4d": 1.23, "Ga 4s": 0.016, "Ga 4p": 0.15}}, "structure": {"cell": {"a": 3.124, "b": 4.295, "c": 8.537}, "sites": [["Hf", "1a", 0, 0, 0], ["Ru", "1f", 0.5, 0.5, 0], ["Ru", "1h", 0.5, 0.5, 0.5], ["Ru", "2s", 0.5, 0, 0.2609], ["Ga", "1c", 0, 0, 0.5], ["Ga", "2r", 0, 0.5, 0.2516]], "relaxed_in": "r²SCAN", "starting_structure": "a calculated one from the Alexandria database"}, "ground_state": {"method": "r²SCAN", "program": "our DFT code", "energy_above_hull_meV_per_atom": 34, "magnetic_order": "none"}, "notes_on_the_results": {"notes": ["Within 1.5 eV of the Fermi level the density of states, per eV and atom and averaged over about 0.1 eV, is highest (1.33) at −1.10 eV. Within 1.5 eV of the Fermi level it is lowest (0.16) at +1.05 eV."]}, "run_times": {"this_property": ["Our DFT code, r²SCAN single point with density of states (8 atoms, 352 k-points, 2,520-point k-mesh for the density of states): 24 s on 16 vCPUs (AMD EPYC)."]}}